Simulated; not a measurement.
{"formula": "NaGeVSe3", "space_group": "P2_1/m", "property": "refractive index and optical absorption", "method": {"name": "r²SCAN+rVV10 by independent particles, moved to HSE06's gap, without excitons, local fields, phonons or spin–orbit coupling", "program": "dft", "known_error": "We have no test on magnets, and in our tests on 54 other crystals with direct gaps over 1.2 eV, it missed the refractive index measured below the gap by 3% on average."}, "notes": ["In a magnet one shift for all transitions is crude, and those within an ion's own shell, which colour many such crystals, are missing. Local fields would lower the index and the absorption most for light polarised perpendicular to its layers. In our tests on four layered semiconductors, that index less the one within the layers was 0.2 to 0.6 too high, so a large birefringence may be half the real one, and a small one many times too small or of the wrong sign.", "HSE06 can open a false gap in a magnetic chalcogenide, pnictide or intermetallic compound of V, Cr, Fe, Co or Ni that is really a metal, or make a real gap far too wide: in one of our tests three times the measured one.", "The onsets share the error of HSE06's gap. In our tests on 44 magnetic insulators of 3d metals, HSE06 missed the measured gap, mostly an edge of absorption, by 0.7 eV on average, and was usually too wide.", "Coordinates of k are in the reciprocal axes of the conventional cell.", "The remaining notes are on the crystal's structure and ground state.", "r²SCAN+rVV10 can choose the wrong magnetic order, or give one to a crystal that really has none."], "caution": "The crystal's structure or ground state is in some doubt; see the notes after the results.", "structure": {"cell": {"a": 7.017, "b": 3.779, "c": 10.557, "beta": 102.7}, "sites": [["Na", "2e", 0.0565, 0.25, 0.1814], ["Ge", "2e", 0.3846, 0.25, 0.5578], ["V", "2e", 0.5399, 0.25, 0.1297], ["Se", "2e", 0.2581, 0.25, 0.942], ["Se", "2e", 0.6298, 0.25, 0.7646], ["Se", "2e", 0.7955, 0.25, 0.3592]], "relaxed_in": "r²SCAN+rVV10", "starting_structure": "a calculated one from the Open Quantum Materials Database"}, "values": {"refractive_index_at_long_wavelengths": 3.72, "electronic_permittivity": 13.9, "refractive_index_at_589_nm": 3.47, "refractive_index_at_589_nm_by_polarisation": {"at 3° from c": 3.07, "nearly perpendicular to the bc plane": 3.13, "along b": 4.17}, "birefringence_at_long_wavelengths": 1.15, "birefringence_at_589_nm": 1.1, "abbe_number": null, "onset_of_direct_absorption_at_1_per_μm_eV": 0.29, "onset_above_band_gap_eV": 0.19, "onset_of_direct_absorption_at_10_per_μm_eV": 1.38, "direct_absorption_at_589_nm_per_μm": 20, "efficiency_of_an_ideal_solar_cell_0.5_μm_thick_by_direct_absorption_percent": 0.2}, "ground_state": {"method": "r²SCAN+rVV10", "program": "dft", "energy_above_hull_meV_per_atom": 35, "magnetic_order": "ferromagnetic", "kind_of_order_is_decided_in_this_method": false}, "notes_on_the_results": {"notes": ["Every transition is moved down by 0.08 eV, which makes the least direct gap 0.21 eV, as in HSE06. The band gap in HSE06 is 0.10 eV, and without a phonon or the flip of a spin nothing is absorbed between the two.", "The transition across r²SCAN+rVV10's least direct gap, at a point near k = (0.02, 0.09, 0), is weak: its Kane energy 2|p|²/m is 0.11 eV, as a mean over polarisations. The first transition at that point whose mean Kane energy is 1 eV or more lies 1.64 eV higher.", "Some polarisation reaches 1 per μm at 0.23 eV, and at 0.40 eV all of them do, a spread of 0.17 eV. The first polarisation lies along c and the last nearly perpendicular to the bc plane, 86° apart.", "Up to 7 eV, the mean ε₂, smoothed by 0.1 eV, has peaks of 4.3 at 0.4 eV and 9.8 at 4.7 eV.", "Light of 589 nm lies above the direct gap, so the index there is the real part of a complex one, which we haven't tested and which can change fast with the wavelength. The mean index doesn't rise from 656 nm to 486, where it is 3.39 and 3.21, so it has no Abbe number.", "Sunlight (AM1.5G) offers 69.0 mA/cm² above the band gap of 0.10 eV, of which a film 500 nm thick on a mirror, with no reflection at its front, absorbs 67.1 by direct transitions. With only the radiative loss of a perfect absorber with that gap, a film's efficiency would be 0.2%.", "The remaining notes are on the crystal's structure and ground state.", "The magnetic order is undecided, since the lowest states are too close to rank with confidence.", "Calculated moments can open a gap as narrow as this crystal's in one that is really a metal, as r²SCAN's do in TaSe₂, though a real gap may also be wider."]}, "run_times": {"this_property": ["HSE06 single point with band energies, 4 runs (12 atoms, 30 k-points, spin-polarised): from 32 s (bands at 8 k-points) to 1.8 min (bands at 5 k-points) on 16 vCPUs, summing to 4.0 min.", "PBEsol+U single point, 6 runs (12 atoms, 12 k-points, spin-polarised): 15 to 24 s each on 4 vCPUs (Intel Xeon), summing to 1.9 min.", "PBEsol+U search for the lowest filling of the orbitals (12 atoms, 12 k-points, spin-polarised, light settings): 66 s on 4 vCPUs (Intel Xeon).", "r²SCAN+rVV10 single point with independent-particle optics (12 atoms, 144 k-points, 72-point k-mesh for the optics, 148 bands, k·p interpolation between the k-points, spin-polarised): 77 s on 16 vCPUs (Intel Xeon).", "r²SCAN+rVV10 single point with independent-particle optics (12 atoms, 144 k-points, 1 k-point for the optics, 26 empty bands, spin-polarised): 59 s on 16 vCPUs (Intel Xeon).", "Together these used 1.9 vCPU-hours."]}}